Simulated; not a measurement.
{"formula": "La3Co2Sn4", "space_group": "C2/m", "property": "magnetic ground state among collinear orders", "method": {"name": "r²SCAN", "program": "dft", "known_error": "On metals of V to Ni other than oxides and halides in our tests, it told rightly whether a magnet has a net moment or is an antiferromagnet in 82 of 96, made strong magnets' net moments 14% too large on average, and gave moments to 13 of 22 that have no magnetic order. Its competing phases and elements may have used any of our builds. Put on one zero, their energies agreed within 0.13 meV per atom in nine of ten, but about one magnetic run in fifty ended in another state."}, "notes": ["The moments are spins alone, and a site's is that within a sphere whose radius is about 0.4 of its atom's shortest bond.", "The values with spin–orbit coupling rest on a further run, with no atom moved and the spins started along c. All the others leave it out.", "r²SCAN puts the magnetic metals Cr, Fe and Co too low in energy beside many of their compounds, so one that has been made can seem unstable, most of all where that element is among its competing phases.", "Plain r²SCAN's moments in the antiferromagnetic metals that we tested were about right where the measured ones are large, but 1 to 2 μB too high where those are about 2 μB or less. Plain r²SCAN also gives moments, small or large, to many metals that have no magnetic order."], "caution": "Some of these results are doubtful; see the notes after them.", "values": {"magnetic_order": "antiferromagnetic", "kind_of_order_is_decided_in_this_method": true, "net_moment_μB_per_formula_unit": 0.0, "site_moments_μB": {"Co": [1.71, -1.71]}, "with_spin_orbit": {"sizes_of_spin_moments_μB": {"Co": 1.71}}, "without_it_on_the_same_k_points": {"sizes_of_spin_moments_μB": {"Co": 1.71}}, "list_of_orders": [{"order": "the ground state's order (spins opposed in half of the Co–Co pairs at 3.34 Å, all at 5.54 Å and none at 6.88 Å)", "energy_meV_per_magnetic_atom": -25}, {"order": "spins opposed in half of the Co–Co pairs at 3.34 Å, all at 5.54 Å and all at 6.88 Å", "energy_meV_per_magnetic_atom": -25}, {"order": "spins opposed in half of the Co–Co pairs at 3.34 Å, none at 5.54 Å and none at 6.88 Å", "energy_meV_per_magnetic_atom": -22}, {"order": "spins opposed in half of the Co–Co pairs at 3.34 Å, none at 5.54 Å and all at 6.88 Å", "energy_meV_per_magnetic_atom": -19.9}, {"order": "spins opposed in all of the Co–Co pairs at 3.34 Å, none at 5.54 Å and none at 6.88 Å", "energy_meV_per_magnetic_atom": -1.5}, {"order": "parallel spins", "energy_meV_per_magnetic_atom": 0}]}, "structure": {"cell": {"a": 11.72, "b": 4.623, "c": 8.931, "beta": 105.94}, "sites": [["La", "2a", 0, 0, 0], ["La", "4i", 0.3726, 0, 0.313], ["Co", "4i", 0.3044, 0, 0.628], ["Sn", "4i", 0.0986, 0, 0.3962], ["Sn", "4i", 0.2916, 0, 0.9173]], "relaxed_in": "r²SCAN", "starting_structure": "a calculated one from the Alexandria database"}, "ground_state": {"method": "r²SCAN", "program": "dft", "energy_above_hull_meV_per_atom": 75}, "notes_on_the_results": {"notes": ["By their coarse meshes of k-points, the list's energies can be several meV off.", "Spins are opposed in half of the Co–Co pairs at 3.25 Å and in all at 4.62 Å. The spins form (1 1 −1) layers 1.4 to 2.6 Å apart, two up and two down.", "This is the lowest state found from 13 collinear starts. The list's distances and energies, per Co, are from rougher runs with fewer k-points, on the structure relaxed from parallel spins. With the two compared states relaxed and with the full k-points, this state lies 33 meV per Co below parallel spins. The list leaves out further states, from −8.5 up.", "In its magnetic order, a distortion shifts atoms by up to 0.03 Å, which is averaged out in the structure that is given."]}}